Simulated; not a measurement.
{"formula": "Ba8CaMg2", "space_group": "Immm", "property": "magnetic moments under pressure", "method": {"name": "r²SCAN, from cells of slightly less and more volume with the shape and atoms relaxed, at 0 K", "program": "dft", "known_error": "In our tests of r²SCAN on three strongly magnetic metals, the net moment's fall with pressure was within 12% of the measured one in two of them, but three times too small in YFe₂, and in 29 crystals whose d ln m/d ln V was 1 or more, another meta-GGA found no magnetic order in half, and typically differed by a factor of two in the rest."}, "caution": "The crystal's structure or ground state is in some doubt; see the notes after the results.", "structure": {"cell": {"a": 6.351, "b": 10.994, "c": 16.883}, "sites": [["Ba", "4g", 0, 0.3252, 0], ["Ba", "4i", 0, 0, 0.1348], ["Ba", "8l", 0, 0.2083, 0.3398], ["Ca", "2b", 0, 0.5, 0.5], ["Mg", "4j", 0.5, 0, 0.2903]], "relaxed_in": "r²SCAN", "starting_structure": "a calculated one from the Alexandria database"}, "values": {"log_moment_slope_with_log_volume": 0.22, "hydrostatic_bulk_modulus_GPa": 10.1}, "ground_state": {"method": "r²SCAN", "program": "dft", "energy_above_hull_meV_per_atom": 65, "magnetic_order": "ferrimagnetic", "kind_of_order_is_decided_in_this_method": false}, "notes_on_the_results": {"notes": ["With 2% less and more volume (steps of 0.02 in ln V), and the shape and atoms relaxed, in the same magnetic order, the pressure changes by +0.21 and −0.20 GPa, which is a bulk modulus of 10.1 GPa. Each 1% of volume changes a by 0.27%, b by 0.28% and c by 0.45%.", "The integral of the spin density's size, which is 0.52 μB per atom, changes by −0.50% when squeezed and by +0.38% when stretched, so d ln m/d ln V is 0.22. The net moment changes by +0.006 and −0.011 μB per formula unit.", "The remaining notes are on the crystal's structure and ground state.", "The magnetic order is undecided, since the lowest states are too close to rank with confidence. DFT often gives a metal weak moments that the real one lacks, so this one's may not be real."]}, "run_times": {"this_property": ["r²SCAN relaxation in a fixed cell, 8 runs (11 atoms, 192 k-points, spin-polarised): from 81 s (1 step) to 2.9 min (3 steps) on 16 vCPUs (Intel Xeon), summing to 16 min."]}}